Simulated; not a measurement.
{"formula": "Tl2Hg3S4", "space_group": "C2/c", "property": "relaxed structure and ground state", "method": {"name": "OFR2", "program": "VASP 6.6.1", "in_general": "The crystal is relaxed with density functional theory in VASP, a plane-wave PAW code, using OFR2, a meta-GGA functional that takes the density's Laplacian in place of the orbitals' kinetic energy, with spin. DFT starts from a learned potential's guess (PET-MAD or PET-OMat) where that lies near the starting structure, and from the starting structure too where the guess goes far. A few collinear magnetic orders are tried wherever a moment survives, and the relaxation keeps the starting symmetry unless such an order lowers it. All this is at 0 K, for perfectly ordered crystals, without zero-point energy, spin–orbit coupling, a Hubbard U or long-range dispersion forces. VASP gives the energies, forces and stresses, and our own optimiser moves the atoms and the cell, with the stress corrected for the finite cutoff. In our tests 14 of 17 magnets with up to four atoms gave a result, for 4 to 38 core-hours each, and most larger ones hadn't after three hours on 16 CPUs. Its stress missed its energy's slope by enough to move the volumes of elemental H, Mn and Fe by 4 to 5%, and its forces on Zr were noisy by up to 0.08 eV/Å. Two elements that it doesn't take here converged in it to energies that seem too low by over 0.1 eV per atom, and a compound could do the same.", "caveats": ["Spin–orbit coupling, which is left out, may narrow this gap. In our tests on 202 insulators with thallium, pooled over methods from PBE and r²SCAN to hybrids and G₀W₀, it took 0.15 eV off the gap in the median, and up to 1.0.", "In our tests this functional took one or more elements, which it isn't run on, to energies that seem too low by over 0.1 eV per atom. A compound could do the same."]}, "structure": {"cell": {"a": 11.598, "b": 6.696, "c": 13.082, "beta": 114.68}, "sites": [["Tl", "8f", 0.178, 0.0784, 0.0531], ["Hg", "4e", 0, 0.1238, 0.25], ["Hg", "8f", 0.0574, 0.3874, 0.6519], ["S", "8f", 0.0873, 0.3478, 0.4264], ["S", "8f", 0.1795, 0.1131, 0.7542]], "relaxed_in": "OFR2", "starting_structure": "a measured one from the Crystallography Open Database", "before_relaxation": {"space_group": "C2/c", "cell": {"a": 11.493, "b": 6.695, "c": 12.937, "beta": 114.98}, "sites": [["Tl", "8f", 0.174, 0.0785, 0.0494], ["Hg", "4e", 0, 0.1252, 0.25], ["Hg", "8f", 0.0616, 0.3869, 0.6522], ["S", "8f", 0.0871, 0.3527, 0.4256], ["S", "8f", 0.1787, 0.1093, 0.7566]]}}, "values": {"volume_Å3_per_atom": 25.64, "density_g_per_cm3": 8.19, "formation_energy_eV_per_atom": -0.276, "band_gap_eV": 1.6, "least_direct_gap_eV": 1.81, "magnetic_order": "none"}, "measured": ["Measured at an unlisted temperature: a = 11.493 Å, b = 6.695 Å, c = 12.937 Å and β = 114.98° (Johnsen et al., Chemistry of Materials, 2011; COD 4000817). The relaxed volume is 2.3% larger. In the measured cell, the relaxed fractional coordinates put every atom within 0.05 Å of its measured place."], "notes_on_the_results": {"notes": ["Relaxed Tl₂Hg₃S₄: space group C2/c, 18 atoms in the primitive cell, 25.64 Å³ per atom, 8.19 g/cm³", "Neighbours: Tl has 4 S at 2.92 to 3.25 Å, 1 Tl at 3.46 Å and 1 Hg at 3.58 Å [TlS₄, all to one side, with angles of 72 to 160°; 1 more S at 3.67 Å]. Hg1 has 4 S (2 at 2.58 and 2 at 2.60 Å) [HgS₄ tetrahedron, angles 105 to 113°]. Hg2 has 4 S (2 at 2.36, 1 at 3.12 and 1 at 3.16 Å, the nearest two 168° apart), 1 Hg at 3.35 Å and 1 Tl at 3.58 Å [HgS₄, with angles of 84 to 168°]. S1 has 3 Hg (1 at 2.36, 1 at 2.58 and 1 at 3.12 Å, the nearest two 96° apart) and 2 Tl at 3.04 and 3.25 Å. S2 has 3 Hg (1 at 2.36, 1 at 2.60 and 1 at 3.16 Å, the nearest two 100° apart) and 2 Tl at 2.92 and 3.14 Å.", "Formation energy: −0.276 eV per atom, from hcp Tl (space group P6_3/mmc), solid Hg (space group R-3m) and orthorhombic S₈ (space group Fddd).", "Magnetism: no moments survive from a start with parallel spins.", "Band gap (OFR2): 1.60 eV, indirect, from a point near k = (0.63, 0.44, −0.16) to Γ. The least direct gap is 1.81 eV, at the zone-boundary point k = (0.5, 0.5, 0). Spin–orbit coupling, which is left out, may narrow this gap. In our tests on 202 insulators with thallium, pooled over methods from PBE and r²SCAN to hybrids and G₀W₀, it took 0.15 eV off the gap in the median, and up to 1.0. Here k is in the reciprocal axes of the conventional cell."]}, "run_times": {"this_calculation": ["VASP, OFR2 single point (18 atoms, 15 k-points, spin-polarised, light settings): 3.4 min on 16 vCPUs (Intel Xeon).", "The learned potential PET-OMat, finite-difference Hessian to precondition DFT's relaxation, 2 runs (18 atoms): 10 s each on 4 vCPUs (AMD EPYC).", "VASP, OFR2 relaxation (18 atoms, 15 k-points, 5 steps): 7.8 min on 16 vCPUs (Intel Xeon).", "VASP, OFR2 relaxation (18 atoms, 50 k-points, 3 steps): 6.3 min on 32 vCPUs (AMD EPYC).", "VASP, OFR2 single point with band energies (18 atoms, 24 k-points, bands at 127 k-points): 21 min on 16 vCPUs (AMD EPYC).", "Together these used 12 vCPU-hours."]}}